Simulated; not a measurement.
{"formula": "Mo0.85Zr0.15S2", "space_group": "R3m", "property": "random alloy", "of": {"alloy": "Mo1-xZrxS2", "x": 0.15}, "method": {"name": "r²SCAN+rVV10 on a special quasirandom cell of 60 atoms, at 0 K and without the entropy of mixing", "program": "The DFT code, and icet 4.0 for the arrangement", "known_error": "We have no test on such alloys, and in our tests on eight alloys of two metals, the mixing energy missed the measured or fitted one by 17 meV per atom on average, and by 48 in Cu–Au."}, "notes": ["In our tests two codes' mixing energies differed by up to 1.3 meV per atom, which here would be 0.03 eV in the interaction parameter.", "The cell holds only 3 Zr atoms, so it is a rough stand-in for a random alloy.", "The distances are means over each shared site's 6 nearest atoms.", "The formation energy is relative to bcc Mo, ω-Zr (lower in r²SCAN+rVV10 than its usual form) and orthorhombic S₈."], "caution": "Some of these results are doubtful; see the notes after them.", "values": {"mixing_energy_meV_per_atom": 47.2, "interaction_parameter_eV_per_shared_site": 1.111, "formation_energy_eV_per_atom": -1.033, "net_spin_moment_μB_per_atom": 0.02, "density_g_per_cm3": 4.78, "volume_Å3_per_atom": 18.47, "volume_above_vegards_law_percent": -1.2, "mean_nearest_neighbour_distances_Å": {"Mo–S": 2.41, "Zr–S": 2.53}}, "structure": {"cell": {"a": 3.245, "c": 18.23}, "sites": [[{"Mo": 0.85, "Zr": 0.15}, "3a", 0, 0, 0], ["S", "3a", 0, 0, 0.2488], ["S", "3a", 0, 0, 0.418]], "relaxed_in": "r²SCAN+rVV10", "starting_structure": "one between the relaxed MoS2 and ZrS2, both begun in the structure of MoS2, which is a measured one from the Crystallography Open Database"}, "ground_state": {"method": "r²SCAN+rVV10", "program": "dft", "energy_above_hull_meV_per_atom": 80}, "notes_on_the_results": {"notes": ["The cell has no gap in r²SCAN+rVV10, so HSE06 wasn't run.", "By a learned potential, ZrS2 would distort in this structure and gain 4 meV per atom. Its energy and volume leave that out, while the alloy's cell was free to distort, so the mixing energy may be too low, and the departure from Vegard's law may be the distortion's.", "Among measured and predicted phases the hull is of MoS2 (P6_3/mmc) and ZrS2 (P-3m1), and lies 33 meV per atom below the end members in this structure, from which the mixing energy is taken.", "The mixing energy takes the end members on the cell's own k-points, and would be 47.2 meV per atom with them on their usual meshes. In our tests on small cells of metals, the k-points left errors of up to 4 meV per atom in the mixing energy.", "Neither end member was found to have moments, and the cell was started with parallel spins on Zr. Another cell, which was started without spin, gave a mixing energy of 47.3 meV per atom, at x = 0.15. No other start was tried, so a lower state may exist.", "The structure is the supercell's average, in MoS2's symmetry, and the atoms lie up to 0.19 Å from its sites. A learned potential took the relaxation's first steps, and DFT finished it."]}, "run_times": {"this_property": ["r²SCAN+rVV10 single point (3 atoms, 196 k-points, spin-polarised): 3 s on 4 vCPUs (AMD EPYC).", "r²SCAN+rVV10 relaxation, 2 runs (3 atoms): 4 s (196 k-points, 8 steps) and 4 s (722 k-points, 3 steps) on 4 vCPUs (AMD EPYC).", "r²SCAN+rVV10 single point with band energies, 2 runs (3 atoms, 196 k-points): 3 s (bands at 38 k-points) and 4 s (bands at 151 k-points) on 4 vCPUs (AMD EPYC).", "The learned potential PET-MAD, first guess at the structure, which DFT may not use (3 atoms): 15 s on 4 vCPUs (AMD EPYC).", "r²SCAN+rVV10 single point, 6 runs (3 atoms): from 7 s (648 k-points) to 89 s (3,600 k-points) on 4 vCPUs (Intel Xeon), summing to 3.5 min.", "r²SCAN+rVV10 single point, 4 runs (60 atoms): from 40 s (48 k-points) to 12 min (180 k-points, spin-polarised) on 16 vCPUs, summing to 28 min.", "r²SCAN+rVV10 relaxation, 4 runs (3 atoms): from 7 s (196 k-points, 5 steps) to 10 s (256 k-points, 7 steps) on 4 vCPUs (Intel Xeon), summing to 35 s.", "r²SCAN+rVV10 relaxation, 2 runs (60 atoms, 3×3×3 k-mesh): 2.0 min (7 steps) and 9.5 min (spin-polarised, 5 steps) on 16 vCPUs (Intel Xeon).", "r²SCAN+rVV10 single point with band energies, 3 runs (3 atoms, 432 k-points): from 5 s (bands at 12 k-points) to 11 s (bands at 181 k-points) on 4 vCPUs (Intel Xeon), summing to 23 s.", "The learned potential PET-OMat, relaxations of the shaken end members, with the choice of their supercell (60 atoms): 2.4 min on 4 vCPUs (AMD EPYC).", "icet and the learned potential PET-OMat, search for a special quasirandom structure, and its relaxation to start DFT from (60 atoms): 92 s on 4 vCPUs (AMD EPYC).", "r²SCAN+rVV10 relaxation, unconverged (60 atoms, 3×3×3 k-mesh, spin-polarised, 6 steps): 4.5 min on 16 vCPUs (AMD EPYC).", "Together these used 12 vCPU-hours.", "Its runs, timed or not, include those on its pure end members."]}}